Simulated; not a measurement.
{"formula": "Mg7InGa5", "space_group": "Imm2", "property": "relaxed structure and formation energy", "method": {"name": "r²SCAN", "program": "dft", "known_error": "On alloys and other crystals with few anions or none in our tests, it missed measured formation enthalpies by 0.05 eV per atom and volumes by 1.5% on average. Its competing phases and elements may have used any of our builds. Put on one zero, their energies agreed within 0.13 meV per atom in nine of ten, but about one magnetic run in fifty ended in another state."}, "notes": ["DFT took every step of the relaxation. No distortion of lower symmetry was looked for, except any that an order of spins or orbitals brings, so the crystal may be unstable against one.", "The hull is built from a list of measured and predicted phases of these elements, in the same method. Most of those were relaxed by a learned potential and then loosely by DFT, which in a few left the potential's cell as it was.", "The states at the Fermi level are averaged over about 0.1 eV.", "A label such as Mg1 counts that element's sites, in the structure's order.", "The formation energy is relative to hcp Mg, tetragonal In and α-Ga.", "Our list of phases has no other structure of this formula, so none was compared."], "values": {"formation_energy_eV_per_atom": -0.059, "energy_above_hull_meV_per_atom": 106, "cohesive_energy_eV_per_atom": 2.26, "band_gap_eV": 0.0, "states_at_fermi_level_per_eV_per_atom": 0.36, "unenhanced_sommerfeld_coefficient_mJ_per_K2_per_mol_of_atoms": 0.86, "density_g_per_cm3": 3.96, "volume_Å3_per_atom": 20.45, "magnetic_order": "none", "dimensions_of_bonding": 3, "is_polar": true, "nearest_neighbours_Å": {"Ga–Ga": 2.7, "Mg–Ga": 2.77, "Mg–Mg": 2.98, "Mg–In": 3.16}, "neighbours": {"Mg1": "9 Mg at 2.98 to 3.42 Å, 4 Ga at 3.03 Å and 1 In at 3.16 Å", "Mg2": "6 Ga (2 at 2.89 and 4 at 2.90 Å) and 7 Mg (1 at 2.98, 4 at 3.52 and 2 at 3.57 Å)", "Mg3": "4 Ga at 2.77 Å, 6 Mg (2 at 3.01, 2 at 3.03 and 2 at 3.12 Å) and 2 In at 3.28 Å [icosahedron]", "Mg4": "5 Ga (2 at 2.89, 1 at 2.90 and 2 at 3.02 Å), 6 Mg at 3.01 to 3.57 Å and 2 In at 3.28 Å", "Mg5": "5 Ga (2 at 2.96, 1 at 3.01 and 2 at 3.03 Å), 8 Mg at 3.10 to 3.52 Å and 1 In at 3.32 Å", "In": "9 Mg (1 at 3.16, 6 at 3.28 and 2 at 3.32 Å) and 4 Ga at 3.40 Å", "Ga1": "4 Ga at 2.78 Å and 6 Mg (2 at 2.89, 2 at 2.90 and 2 at 3.01 Å)", "Ga2": "3 Ga (1 at 2.70, 1 at 2.74 and 1 at 2.78 Å), 7 Mg at 2.77 to 3.03 Å and 1 In at 3.40 Å"}, "lowest_mixture_of_other_formulas": [{"formula": "MgGa", "space_group": "Cmcm", "share_of_atoms": 0.718, "formation_energy_eV_per_atom": -0.173, "structure_is_by_analogy": true}, {"formula": "Mg6In2Ga", "space_group": "P-62m", "share_of_atoms": 0.231, "formation_energy_eV_per_atom": -0.145, "structure_is_from": "Alexandria"}, {"formula": "MgIn", "space_group": "P4/mmm", "share_of_atoms": 0.051, "formation_energy_eV_per_atom": -0.136, "structure_is_from": "the Materials Project"}], "energy_above_that_mixture_meV_per_atom": 106}, "structure": {"cell": {"a": 5.443, "b": 9.665, "c": 10.11}, "sites": [["Mg", "2a", 0, 0, 0], ["Mg", "2a", 0, 0, 0.2946], ["Mg", "2b", 0, 0.5, 0.3676], ["Mg", "4d", 0, 0.3232, 0.1227], ["Mg", "4d", 0, 0.3395, 0.6351], ["In", "2a", 0, 0, 0.687], ["Ga", "2b", 0, 0.5, 0.8907], ["Ga", "8e", 0.2515, 0.2498, 0.8806]], "relaxed_in": "r²SCAN", "before_relaxation": {"source": "a calculated one from the Alexandria database", "space_group": "Imm2", "cell": {"a": 5.503, "b": 9.934, "c": 10.027}, "sites": [["Mg", "2a", 0, 0, 0], ["Mg", "2a", 0, 0, 0.3023], ["Mg", "2b", 0, 0.5, 0.3642], ["Mg", "4d", 0, 0.3194, 0.1222], ["Mg", "4d", 0, 0.3435, 0.633], ["In", "2a", 0, 0, 0.6705], ["Ga", "2b", 0, 0.5, 0.8896], ["Ga", "8e", 0.25, 0.2471, 0.8779]]}}, "notes_on_the_results": {"notes": ["No moments survive from a start with parallel spins."]}, "run_times": {"relaxation_and_ground_state": ["The learned potential PET-MAD, first guess at the structure, which DFT may not use (13 atoms): 11 s on 4 vCPUs (AMD EPYC).", "r²SCAN single point, 4 runs (13 atoms): from 17 s (144 k-points, light settings) to 34 s (32 k-points, spin-polarised) on 4 vCPUs (Intel Xeon), summing to 98 s.", "r²SCAN single point, 4 runs (13 atoms): from 7 s (144 k-points, spin-polarised, light settings) to 14 s (375 k-points) on 16 vCPUs, summing to 43 s.", "r²SCAN relaxation, 6 runs (13 atoms): from 9 s (75 k-points, 5 steps) to 37 s (375 k-points, 6 steps) on 16 vCPUs (AMD EPYC), summing to 2.4 min.", "r²SCAN single point with band energies (13 atoms, 160 k-points, bands at 136 k-points): 17 s on 16 vCPUs (AMD EPYC).", "Together these used 61 vCPU-minutes."]}}